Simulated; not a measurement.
{"formula": "ZrO2", "space_group": "P4_2/nmc", "property": "point defect", "of": {"defect": "Y on Zr's site"}, "method": {"name": "HSE06 supercell at one k-point, with the atoms relaxed from where r²SCAN left them after a search in PBEsol, and corrected for its size, with r²SCAN's changes of energy in a larger supercell of 144 atoms", "program": "VASP 6.6.1, with our DFT code for the band gap and the permittivities, and pydefect 0.10.1 for the correction", "known_error": "Only two deep acceptors' levels were checked, which were 0.06 and 0.13 eV deeper than measured; those tests had no larger supercell and no relaxation in the hybrid. This method failed a later check on impurities of many sorts, though it would have passed without the cases in Ge. It missed 11 of 52 measured levels, and we allowed at most a fifth. With each missed one put at a band edge, it was off by 17% of the gap on average, and a guess of mid-gap by 24%. That leaves out 54 more, which it hadn't settled or hadn't been run for. Of the 33 in hosts other than Ge it missed 2, and was off by 9%, against that guess's 24%."}, "notes": ["Charges from +1 to −1 were calculated, in a supercell of 60 atoms whose images lie 9.6 Å apart. There, at one mean-value k-point, away from Γ, VASP relaxed eleven defect structures with PBEsol, and then, with r²SCAN, the best at each charge that the defect held. A relaxation stops, often at its first step in the second functional, once it is predicted to gain under 4 meV more in the first or 8 meV in the second, and that gain is counted. One that runs out of steps may have up to 50 meV left. The size correction (after Kumagai and Oba) uses a static permittivity of 18 to 75 by axis.", "This Y has no valence electron left to give once the defect's charge is −1, so at +1 the further holes are on the host's atoms, some of which may have formed a new bond. Only the nearest neighbours are listed, so longer bonds may be left out.", "The remaining notes are on the crystal's structure and ground state.", "The gap in r²SCAN is typically 20 to 30% too narrow, by our tests."], "caution": "Some of these results are doubtful; see the notes after them.", "values": {"host_band_gap_eV": 5.73, "stable_charges": [1, -1], "transition_levels": [{"charges": "+1/-1", "above_valence_band_eV": 1.26, "below_conduction_band_eV": 4.46}]}, "structure": {"origin_choice": 2, "cell": {"a": 3.601, "c": 5.228}, "sites": [["Zr", "2a", 0.75, 0.25, 0.75], ["O", "4d", 0.25, 0.25, 0.0532]], "relaxed_in": "r²SCAN", "starting_structure": "a calculated one from the Materials Project"}, "ground_state": {"method": "r²SCAN", "program": "our DFT code", "energy_above_hull_meV_per_atom": 27, "magnetic_order": "none"}, "notes_on_the_results": {"notes": ["VASP then relaxed the perfect cell and three of the defect's structures in HSE06, on the same lattice. The perfect cell's atoms moved by up to 0.01 Å, which gained 0.01 eV, and the defect's structures were given the same moves beforehand. The valence-band top is the perfect cell's highest level, moved by r²SCAN's step from its k-point to the true top. The gap of 5.73 eV is HSE06's by our DFT code on r²SCAN's structure, plus the 0.02 eV by which relaxing widened it at the cell's k-point.", "With r²SCAN, VASP also relaxed the states that are stable or nearly so in a larger supercell, of 144 atoms whose images lie 12.7 Å apart, and corrected them likewise. That changed their energies by −0.11 eV at +1, +0.02 eV at 0 and +0.02 eV at −1. HSE06 wasn't run in that cell, and its energies at those charges are given the same changes.", "As the Fermi level rises through the gap, the defect's charge goes from +1 to −1. (+1/−1) lies 1.26 eV above the valence-band top and 4.46 eV below the conduction-band bottom. It takes more than one electron at once (negative U), and there the charge 0 lies 0.61 eV higher.", "Counting from the valence-band top, the study from r²SCAN's energies, in HSE06's gap of 5.71 eV on r²SCAN's structure, has (+1/−1) at 1.12 eV.", "At a charge of −1, it has 8 O at 2.22 to 2.43 Å, where Zr had 8 O at 2.07 to 2.41 Å. At a charge of +1, it has 7 O at 2.14 to 2.38 Å, where Zr had 8 O at 2.07 to 2.41 Å, and lies 0.3 Å off the site, and one O atom has moved 1.2 Å off its site.", "The defect's own relaxation in HSE06 gained 0.04 eV at +1, 0.02 eV at 0 and 0.00 eV at −1.", "HSE06 often makes so wide a gap too narrow, by a few tenths of an eV or, in the widest, by over 2 eV, so levels may lie further from one edge or both than is given, and one just inside the true gap may be missed.", "The remaining notes are on the crystal's structure and ground state.", "The crystal lies 27 meV per atom above another structure of this formula, a measured one (COD 2300296) in space group P2_1/c."]}, "run_times": {"this_property": ["Our DFT code, r²SCAN single point (6 atoms, 150 k-points): 6 s on 4 vCPUs (Intel Xeon).", "Our DFT code, HSE06 single point with band energies (6 atoms, 72 k-points, bands at 4 k-points): 11 s on 16 vCPUs (AMD EPYC).", "Our DFT code, r²SCAN single point with band energies (6 atoms, 256 k-points, bands at 4 k-points): 9 s on 4 vCPUs (Intel Xeon).", "Our DFT code, r²SCAN DFPT Γ-point phonons, permittivity and Born charges with their ground state (6 atoms, 150 k-points, further k-points of its own for the field's response): 19 s on 4 vCPUs (AMD EPYC).", "pydefect, finite-size charge corrections, 21 runs: 2 to 3 s each on 4 vCPUs (Intel Xeon), summing to 43 s.", "Its runs, timed or not, include those on the perfect crystal, and the semilocal search for the defect's structures."]}}